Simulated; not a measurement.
{"formula": "EuCrTeO6", "space_group": "P-31c", "property": "dielectric response", "method": {"name": "PBEsol+U (U = 2.8 eV on Cr and 8.8 eV on Eu) perturbation theory, at 0 K, in its magnetic order and averaged over that order's domains", "program": "dft", "known_error": "In our tests of PBEsol on magnetic insulators, nearly all with a U, the electronic permittivity was typically 17% above the measured one (17 crystals, whose mean errors ran from 5 to 40%), and the static one typically 15% off, mostly too high, and at worst by about 43% (19, many measured at room temperature)."}, "notes": ["The indices and the reflectance, at normal incidence, hold well below the gap and above the vibrations, and the polarisability is by Clausius and Mossotti's relation. A single permittivity is a mean over directions, and the single index and the reflectance follow from the mean electronic permittivity. The principal indices are listed lowest first, and the birefringence is their spread.", "Tensors have x along a and y in the plane of a and b, and a Born tensor is that of the atom at its site's listed position, with a row for each direction of the field.", "The listed frequencies are harmonic, at Γ and transverse, with each degenerate set given once. Stability away from Γ wasn't calculated.", "The values leave out spin–orbit coupling.", "The remaining notes are on the crystal's structure and ground state.", "r²SCAN puts Eu's filled 4f levels too high, which narrows the gap of a compound of divalent Eu or closes it, and its volume can be 5% too small. It also binds trivalent Eu too weakly, by about 0.6 eV for each Eu atom beyond its usual error, in our test against measurement.", "Beside the open 4f shell of trivalent Ce, Eu or Yb, the gap in r²SCAN usually opens at the 4f levels, and was 4 to 8 times too narrow in our tests on five oxides.", "r²SCAN can choose the wrong magnetic order, or give one to a crystal that really has none."], "caution": "The crystal's structure or ground state is in some doubt; see the notes after the results.", "structure": {"cell": {"a": 5.128, "c": 10.121}, "sites": [["Eu", "2b", 0, 0, 0], ["Cr", "2c", "1/3", "2/3", 0.25], ["Te", "2d", "2/3", "1/3", 0.25], ["O", "12i", 0.0053, 0.3721, 0.6438]], "relaxed_in": "r²SCAN", "starting_structure": "a calculated one from the Materials Project"}, "values": {"static_permittivity": 13.8, "electronic_permittivity": 4.51, "ionic_permittivity": 9.26, "refractive_index": 2.12, "principal_refractive_indices": [2.015, 2.177, 2.177], "birefringence": 0.162, "reflectance_below_the_gap": 0.13, "electronic_polarisability_Å3_per_formula_unit": 14.6, "static_permittivity_tensor": [[14.2, 0, 0], [0, 14.2, 0], [0, 0, 12.8]], "electronic_permittivity_tensor": [[4.74, 0, 0], [0, 4.74, 0], [0, 0, 4.06]], "born_charges_e": [{"site": "Eu", "mean": 4.53, "tensor": [[4.19, -0.14, 0], [0.14, 4.19, 0], [0, 0, 5.21]]}, {"site": "Cr", "mean": 2.82, "tensor": [[3.26, 0, 0], [0, 3.26, 0], [0, 0, 1.92]]}, {"site": "Te", "mean": 5.06, "tensor": [[5.6, 0, 0], [0, 5.6, 0], [0, 0, 3.99]]}, {"site": "O", "mean": -2.07, "tensor": [[-2.29, -0.18, 0.44], [-0.12, -2.06, -0.67], [0.4, -0.8, -1.85]]}], "infrared_active_frequencies_cm-1": [101, 133, 136, 207, 211, 273, 314, 365, 465, 487, 520, 556, 583, 636], "permittivity_that_each_adds": [0.17, 2.85, 1.86, 0.1, 0.11, 0.23, 0.8, 0.04, 1.55, 0.47, 0.29, 0.19, 0.44, 0.17], "other_optical_frequencies_cm-1": [98, 136, 176, 210, 241, 305, 320, 329, 349, 372, 476, 494, 534, 569, 573, 576, 647, 684, 689, 715], "highest_polar_longitudinal_frequency_cm-1": 711}, "ground_state": {"method": "r²SCAN", "program": "dft", "energy_above_hull_meV_per_atom": 0, "magnetic_order": "ferromagnetic", "kind_of_order_is_decided_in_this_method": false}, "notes_on_the_results": {"notes": ["In r²SCAN the gap is under 0.3 eV, so the crystal was relaxed again in PBEsol+U, with a U of 2.8 eV on Cr and 8.8 eV on Eu. These results are for that crystal, and the structure that is given is the one from which it began. The new cell is 1.5% smaller, and its gap on the k-mesh is 1.67 eV.", "Of the 9.26 that the ions add to the mean permittivity, 2.85 comes from the vibration at 133 cm⁻¹ (kinetic energy 64% Eu, 16% Te and 15% O), 1.86 from that at 136 cm⁻¹ (53% Eu and 36% O) and 1.55 from that at 465 cm⁻¹ (79% O and 20% Cr). The lowest vibration that adds 0.1 or more is at 101 cm⁻¹ (98% Eu), and adds 0.17. The polar vibrations' mean frequency, weighted by what each adds and taken over inverse squares, is 174 cm⁻¹.", "The lowest optical vibration's kinetic energy is 48% Te, 33% O and 19% Cr, and the highest one's 80% O and 12% Te.", "The structure's symmetry forbids piezoelectricity.", "The remaining notes are on the crystal's structure and ground state.", "Learned potentials relaxed some other structures of this formula and put them higher, and DFT didn't calculate them, so one may still be lower.", "Its Eu has a moment of about 6 μB, which marks it as trivalent, or nearly so. The real trivalent ion has no moment in its ground state, since its orbital moment, which is left out here, cancels its spin. r²SCAN also puts its one empty majority-spin 4f level at or just above the Fermi level, which closes any real gap or makes it far too narrow.", "The magnetic order is undecided, since the lowest states are too close to rank with confidence.", "A distortion to a lower symmetry strains the crystal by up to 0.3%, which is averaged out in the structure that is given."]}, "run_times": {"this_property": ["r²SCAN+U single point, 4 runs (18 atoms, spin-polarised): from 11 s (24 k-points, light settings) to 27 s (42 k-points) on 4 vCPUs (AMD EPYC), summing to 79 s.", "r²SCAN+U single point (18 atoms, 192 k-points, spin-polarised): 19 s on 16 vCPUs (AMD EPYC).", "r²SCAN+U search for the lowest filling of the orbitals, 2 runs (18 atoms, 12 k-points, spin-polarised, light settings): 47 to 79 s each on 4 vCPUs (AMD EPYC).", "r²SCAN+U relaxation, 2 runs (18 atoms, spin-polarised): 25 s (180 k-points, 2 steps) and 43 s (108 k-points, 7 steps) on 16 vCPUs (AMD EPYC).", "PBEsol+U single point, 4 runs (18 atoms, spin-polarised): from 7 s (24 k-points, light settings) to 21 s (42 k-points) on 4 vCPUs (AMD EPYC), summing to 57 s.", "PBEsol+U search for the lowest filling of the orbitals, 2 runs (18 atoms, 12 k-points, spin-polarised, light settings): 41 s to 1.9 min each on 4 vCPUs (AMD EPYC).", "PBEsol+U relaxation, 2 runs (18 atoms, spin-polarised): 20 s (42 k-points, 7 steps) and 34 s (180 k-points, 2 steps) on 16 vCPUs (AMD EPYC).", "PBEsol+U single point with band energies, 2 runs (18 atoms, 180 k-points, spin-polarised): 26 s (bands at 80 k-points) and 26 s (bands at 33 k-points) on 16 vCPUs.", "PBEsol+U DFPT Γ-point phonons, permittivity and Born charges with their ground state (18 atoms, 75 k-points, 144-point k-mesh for the field's response in a reduced basis, spin-polarised): 33 min on 16 vCPUs (AMD EPYC).", "Together these used 10 vCPU-hours."]}}